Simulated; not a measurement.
{"formula": "CsInSn2F8", "space_group": "P-1", "property": "relaxed structure and formation energy", "method": {"name": "r²SCAN", "program": "dft", "known_error": "On oxides and halides in our tests, it missed measured formation enthalpies by 0.07 eV per atom and volumes by 1% on average. Its competing phases and elements may have used any of our builds. Put on one zero, their energies agreed within 0.13 meV per atom in nine of ten, but about one magnetic run in fifty ended in another state."}, "notes": ["The values with spin–orbit coupling rest on a further run, with no atom moved. All the others leave it out.", "The hull is built from a list of measured and predicted phases of these elements, in the same method. Most of those were relaxed by a learned potential and then loosely by DFT, which in a few left the potential's cell as it was.", "A label such as F1 counts that element's sites, in the structure's order.", "Our list of phases has no other structure of this formula, so none was compared.", "The gap of a halide in r²SCAN is typically 25 to 35% too narrow, by our tests."], "structure": {"cell": {"a": 4.983, "b": 5.34, "c": 8.565, "alpha": 82.55, "beta": 87.74, "gamma": 88.52}, "sites": [["Cs", "1a", 0, 0, 0], ["In", "1b", 0, 0, 0.5], ["Sn", "2i", 0.4794, 0.4807, 0.7302], ["F", "2i", 0.1923, 0.8027, 0.334], ["F", "2i", 0.2547, 0.8606, 0.6799], ["F", "2i", 0.2689, 0.305, 0.4411], ["F", "2i", 0.2715, 0.4127, 0.1109]], "relaxed_in": "r²SCAN", "before_relaxation": {"source": "a calculated one from the Alexandria database", "space_group": "P-1", "cell": {"a": 5.281, "b": 5.471, "c": 8.523, "alpha": 84.1, "beta": 87.29, "gamma": 87.56}, "sites": [["Cs", "1a", 0, 0, 0], ["In", "1b", 0, 0, 0.5], ["Sn", "2i", 0.497, 0.4941, 0.73], ["F", "2i", 0.1799, 0.7954, 0.3275], ["F", "2i", 0.2427, 0.8563, 0.6804], ["F", "2i", 0.2615, 0.2912, 0.4406], ["F", "2i", 0.2913, 0.3897, 0.0964]]}}, "values": {"formation_energy_eV_per_atom": -2.639, "energy_above_hull_meV_per_atom": 41, "cohesive_energy_eV_per_atom": 4.03, "band_gap_eV": 3.7, "gap_is_direct": false, "least_direct_gap_eV": 3.74, "density_g_per_cm3": 4.69, "volume_Å3_per_atom": 18.82, "magnetic_order": "none", "formation_energy_with_spin_orbit_eV_per_atom": -2.633, "band_gap_with_spin_orbit_eV": 3.69, "least_direct_gap_with_spin_orbit_eV": 3.73, "dimensions_of_bonding": 3, "is_polar": false, "nearest_neighbours_Å": {"Sn–F": 2.02, "In–F": 2.07, "Cs–F": 2.9}, "neighbours": {"Cs": "8 F at 2.90 to 3.42 Å", "In": "6 F (2 at 2.07, 2 at 2.09 and 2 at 2.13 Å) [InF₆ octahedron, angles 86 to 94°]", "Sn": "4 F at 2.02 to 2.30 Å [SnF₄, all to one side, with angles of 76 to 151°]", "F1 and F2": "1 In at 2.07 to 2.09 Å, 1 Sn at 2.29 to 2.30 Å (In–F–Sn 131 to 150°) and 1 Cs at 3.10 to 3.14 Å", "F3": "1 Sn at 2.13 Å and 1 In at 2.13 Å (Sn–F–In 149°)", "F4": "1 Sn at 2.02 Å and 2 Cs at 2.90 and 3.42 Å"}, "shortest_distances_of_other_pairs_Å": {"Sn–Sn": 3.92, "In–Sn": 3.99, "Cs–Sn": 4.0}, "lowest_mixture_of_other_formulas": [{"formula": "SnF2", "space_group": "Pbcn", "share_of_atoms": 0.438, "formation_energy_eV_per_atom": -2.406, "structure_is_from": "our own calculations"}, {"formula": "CsIn2F6", "space_group": "Cm", "share_of_atoms": 0.375, "formation_energy_eV_per_atom": -2.83, "structure_is_from": "our own calculations"}, {"formula": "Cs2SnF6", "space_group": "P-3m1", "share_of_atoms": 0.188, "formation_energy_eV_per_atom": -3.016, "structure_is_from": "the Materials Project"}], "energy_above_that_mixture_meV_per_atom": 41}, "notes_on_the_results": {"notes": ["DFT reaches this structure both by itself and after a learned potential has taken the relaxation's first steps. No distortion of lower symmetry was looked for, except any that an order of spins or orbitals brings, so the crystal may be unstable against one.", "Through its 6 F, In shares corners with 6 Sn. Through its 4 F, Sn shares corners with 3 In. That count leaves out Cs.", "The formation energy is relative to bcc Cs, tetragonal In, grey Sn and F₂ molecules.", "The SnF₂ in the mixture lies 4 meV per atom below a measured form, which is in space group C2/c (COD 1523455).", "No moments survive from a start with parallel spins.", "The band gap is indirect, from a point near k = (0.21, −0.37, 0.04) to the zone-boundary point k = (0, 0.5, 0). The least direct gap lies at the zone-boundary point k = (0, 0.5, 0). Here k is in the reciprocal axes of the conventional cell."]}, "run_times": {"relaxation_and_ground_state": ["The learned potential PET-MAD, first guess at the structure, which DFT may not use (12 atoms): 14 s on 4 vCPUs (AMD EPYC).", "r²SCAN single point, 3 runs (12 atoms): from 11 s (32 k-points) to 23 s (48 k-points, spin-polarised) on 4 vCPUs (Intel Xeon), summing to 56 s.", "r²SCAN single point (12 atoms, 168 k-points): 12 s on 16 vCPUs (Intel Xeon).", "r²SCAN relaxation (12 atoms, 48 k-points, 9 steps): 8 s on 16 vCPUs (AMD EPYC).", "r²SCAN relaxation (12 atoms, 24 k-points, 9 steps): 29 s on 4 vCPUs (Intel Xeon).", "r²SCAN single point with band energies (12 atoms, 48 k-points, bands at 146 k-points): 14 s on 16 vCPUs (Intel Xeon).", "r²SCAN single point with band energies (12 atoms, 48 k-points, bands at 45 k-points): 15 s on 4 vCPUs (Intel Xeon).", "r²SCAN+SOC single point with band energies (12 atoms, 32 k-points, bands at 14 k-points): 9 s on 16 vCPUs (Intel Xeon).", "Together these used 19 vCPU-minutes."]}}